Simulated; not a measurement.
{"formula": "TaVAl2", "space_group": "I4/mmm", "property": "Bader charges", "method": {"name": "r²SCAN, with Bader's analysis of the density", "program": "our DFT code", "known_error": "In our tests on over 100 crystals, our DFT code's and VASP's mean charges of an element differed by 0.01 e in the median, and by about 0.3 e at most, in perchlorates, where our DFT code's match a calculation with all the electrons."}, "notes": ["A Bader charge is not an oxidation state: in a salt it's usually smaller, and in an alloy it also counts how the atoms share the space.", "Our own script averages the atoms' charges, and gives any maximum of the density on a bond between two like atoms of a non-metal or metalloid to those atoms.", "Electrons between the atoms, as in an electride, count as an atom's unless the density has a maximum there.", "The values leave out spin–orbit coupling."], "structure": {"cell": {"a": 3.859, "c": 8.242}, "sites": [["Ta", "2a", 0, 0, 0], ["V", "2b", 0, 0, 0.5], ["Al", "4d", 0, 0.5, 0.25]], "relaxed_in": "r²SCAN", "starting_structure": "a calculated one from the Alexandria database"}, "values": {"mean_charges_e": {"Ta": -0.72, "V": 0.42, "Al": 0.15}, "mean_basin_volumes_Å3": {"Ta": 21.5, "V": 12.7, "Al": 13.6}}, "ground_state": {"method": "r²SCAN", "program": "our DFT code", "energy_above_hull_meV_per_atom": 74, "magnetic_order": "none"}, "run_times": {"this_property": ["Our DFT code, r²SCAN single point with Bader charges (4 atoms, 3,456 k-points): 36 s on 4 vCPUs (AMD EPYC)."]}}